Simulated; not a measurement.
{"material": "Ru(0001) on RuO₂(110) (rutile structure)", "family": "metal films on metallic oxides", "design": {"metal": "Ru(0001)", "substrate": "RuO2(110)"}, "interface": "Ru(0001) on RuO₂(110) (rutile structure)", "metal_structure": "hcp", "model": "A clean film on a clean face, at 0 K. It is strained to a common cell with at least six of its atoms to a layer, and never to a smaller one or a multiple of that, even where the two lattices match, so it usually meets the face at many different sites. The work of adhesion is the work to part them, or twice the metal's surface energy if that is less. The contact angle follows from it by the Young–Dupré equation.", "method": "r²SCAN+rVV10 with PAW at 450 eV, in the DFT code. The learned potential PET-MAD searched for the face's reconstruction and the film's placing, and DFT relaxed the lowest that it found, with the ceramic's lower half held and the film's outer layers rigid. There is no dipole correction. Each material's crystal and surface energy, and an insulator's band edges, were calculated once beforehand, and aren't among this design's timed runs.", "check_against_measurements": {"summary": "No measurement of wetting was found for these crystals, so the values are unchecked. On insulating oxides and halides, the same method's changes were 0.73 J/m² off, against 0.84 for predicting none.", "properties": {}}, "caution": "Some of these results are doubtful; see the notes after them.", "work_of_adhesion_J_per_m2": 2.62, "work_to_part_J_per_m2": 2.62, "work_to_part_before_sides_relax_J_per_m2": 3.81, "work_to_part_by_PET_MAD_J_per_m2": 1.99, "contact_angle_degrees": 101, "metal_surface_energy_J_per_m2": 3.24, "ceramic_surface_energy_mean_of_both_faces_J_per_m2": 1.71, "first_layer_above_highest_ceramic_atom_angstrom": 1.41, "first_layer_to_nearest_ceramic_atom": {"Ru–O": {"least_angstrom": 2.0, "mean_angstrom": 2.21}, "Ru–Ru": {"least_angstrom": 2.66, "mean_angstrom": 2.92}}, "in_the_top_angstrom_of_a_cell_of_the_bare_face": "1 O", "area_angstrom2": 58.8, "film_principal_strains": [-0.0125, -0.0534], "angle_as_laid_between_film_shortest_in_plane_bond_and_face_shortest_repeat_degrees": 14.3, "k_mesh": [4, 3, 1], "crystals": ["RuO₂ is indexed in P42/mnm, with a = 4.467 Å, c = 3.104 Å, as DFT relaxed it. It started from the Crystallography Open Database's entry 9007541, which PET-MAD relaxed first."], "structure_relaxed_by_PET_MAD": {"cell_angstrom": [[-6.317, 3.104, 0.0], [-6.317, -6.208, 0.0], [0.0, 0.0, 27.659]], "elements": ["O", "O", "O", "Ru", "Ru", "Ru", "Ru", "Ru", "Ru", "O", "O", "O", "O", "O", "O", "O", "O", "O", "O", "O", "O", "Ru", "Ru", "Ru", "Ru", "Ru", "Ru", "O", "O", "O", "O", "O", "O", "O", "O", "O", "O", "O", "O", "Ru", "Ru", "Ru", "Ru", "Ru", "Ru", "O", "O", "O", "O", "O", "O", "O", "O", "O", "Ru", "Ru", "Ru", "Ru", "Ru", "Ru", "Ru", "Ru", "Ru", "Ru", "Ru", "Ru", "Ru", "Ru", "Ru", "Ru", "Ru", "Ru", "Ru", "Ru", "Ru", "Ru", "Ru", "Ru", "Ru", "Ru", "Ru", "Ru", "Ru", "Ru", "Ru", "Ru", "Ru", "Ru", "Ru", "Ru", "Ru", "Ru", "Ru", "Ru"], "positions_angstrom": [[-9.477, -3.105, 5.5], [-3.16, -0.001, 5.5], [-9.477, -0.001, 5.5], [-6.318, -3.105, 6.749], [-6.318, 3.102, 6.749], [-6.318, -0.002, 6.749], [-9.477, -1.553, 6.582], [-3.16, 1.551, 6.582], [-3.16, -1.553, 6.582], [-5.114, -4.657, 6.62], [-5.114, 1.55, 6.62], [-5.114, -1.553, 6.62], [-7.522, -1.554, 6.62], [-7.522, -4.658, 6.62], [-7.522, 1.55, 6.62], [-9.477, -3.104, 7.896], [-3.159, -0.001, 7.896], [-3.159, -3.104, 7.896], [-6.317, -3.104, 8.608], [-6.317, 3.104, 8.608], [-6.317, -0.0, 8.608], [-9.476, -3.104, 9.824], [-3.159, -0.0, 9.824], [-3.159, -3.104, 9.824], [-6.317, -1.552, 9.824], [-6.317, -4.656, 9.824], [-6.317, 1.552, 9.824], [-8.246, -1.552, 9.824], [-8.246, -4.656, 9.824], [-1.929, -1.552, 9.824], [-10.705, -1.552, 9.824], [-4.388, 1.552, 9.824], [-4.388, -1.552, 9.824], [-6.365, -3.082, 11.086], [-0.019, -0.008, 11.056], [-6.354, 0.002, 11.113], [-9.364, -3.048, 11.74], [-3.08, -0.079, 11.733], [-3.11, -3.122, 11.775], [-6.331, -3.121, 13.115], [0.072, 0.006, 13.058], [-6.193, 0.02, 13.169], [-9.511, -1.544, 12.996], [-3.101, 1.534, 12.839], [-3.182, -1.595, 12.986], [-5.101, -4.656, 12.915], [-5.007, 1.578, 12.874], [-5.103, -1.57, 12.948], [-7.539, -1.463, 13.469], [-7.513, -4.694, 13.026], [-7.497, 1.548, 13.339], [-9.353, -3.221, 14.201], [-3.284, 0.048, 14.156], [-9.993, -0.01, 14.334], [-5.332, -2.798, 15.626], [-7.856, -3.371, 15.688], [-8.501, -5.857, 15.824], [-9.756, -1.509, 15.798], [-10.406, -3.949, 15.821], [-11.059, -6.41, 15.614], [-12.304, -2.181, 15.745], [-12.988, -4.559, 15.197], [-7.184, -0.91, 15.513], [-15.418, -5.198, 15.8], [-5.785, -1.315, 17.743], [-8.269, -1.939, 17.826], [-8.911, -4.412, 17.872], [-10.186, -0.075, 17.881], [-10.838, -2.563, 17.865], [-11.482, -5.066, 17.841], [-6.392, -3.789, 17.825], [-13.328, -3.198, 17.861], [-13.938, -5.667, 17.785], [-9.565, -6.897, 17.885], [-5.324, -2.764, 20.031], [-7.851, -3.384, 20.031], [-8.483, -5.868, 20.031], [-9.746, -1.522, 20.031], [-10.378, -4.005, 20.031], [-11.01, -6.488, 20.031], [-12.273, -2.143, 20.031], [-12.905, -4.626, 20.031], [-7.219, -0.901, 20.031], [-15.432, -5.247, 20.031], [-5.745, -1.315, 22.159], [-8.272, -1.936, 22.159], [-8.904, -4.419, 22.159], [-10.168, -0.074, 22.159], [-10.799, -2.557, 22.159], [-11.431, -5.04, 22.159], [-6.377, -3.798, 22.159], [-13.326, -3.178, 22.159], [-13.958, -5.661, 22.159], [-9.536, -6.902, 22.159]]}, "structure_relaxed_by_DFT": {"cell_angstrom": [[-6.317, 3.104, 0.0], [-6.317, -6.208, 0.0], [0.0, 0.0, 27.659]], "elements": ["O", "O", "O", "Ru", "Ru", "Ru", "Ru", "Ru", "Ru", "O", "O", "O", "O", "O", "O", "O", "O", "O", "O", "O", "O", "Ru", "Ru", "Ru", "Ru", "Ru", "Ru", "O", "O", "O", "O", "O", "O", "O", "O", "O", "O", "O", "O", "Ru", "Ru", "Ru", "Ru", "Ru", "Ru", "O", "O", "O", "O", "O", "O", "O", "O", "O", "Ru", "Ru", "Ru", "Ru", "Ru", "Ru", "Ru", "Ru", "Ru", "Ru", "Ru", "Ru", "Ru", "Ru", "Ru", "Ru", "Ru", "Ru", "Ru", "Ru", "Ru", "Ru", "Ru", "Ru", "Ru", "Ru", "Ru", "Ru", "Ru", "Ru", "Ru", "Ru", "Ru", "Ru", "Ru", "Ru", "Ru", "Ru", "Ru", "Ru"], "positions_angstrom": [[-9.477, -3.105, 5.5], [-3.16, -0.001, 5.5], [-9.477, -0.001, 5.5], [-6.318, -3.105, 6.749], [-6.318, 3.102, 6.749], [-6.318, -0.002, 6.749], [-9.477, -1.553, 6.582], [-3.16, 1.551, 6.582], [-3.16, -1.553, 6.582], [-5.114, -4.657, 6.62], [-5.114, 1.55, 6.62], [-5.114, -1.553, 6.62], [-7.522, -1.554, 6.62], [-7.522, -4.658, 6.62], [-7.522, 1.55, 6.62], [-9.477, -3.104, 7.896], [-3.159, -0.001, 7.896], [-3.159, -3.104, 7.896], [-6.317, -3.104, 8.608], [-6.317, 3.104, 8.608], [-6.317, -0.0, 8.608], [-9.476, -3.104, 9.824], [-3.159, 0.0, 9.824], [-3.159, -3.104, 9.824], [-6.317, -1.552, 9.824], [-6.317, -4.656, 9.824], [-6.317, 1.552, 9.824], [-8.246, -1.552, 9.824], [-8.246, -4.656, 9.824], [-1.929, -1.552, 9.824], [-10.705, -1.552, 9.824], [-4.388, 1.552, 9.824], [-4.388, -1.552, 9.824], [-6.359, -3.089, 11.062], [-0.014, -0.003, 11.057], [-6.352, 0.009, 11.101], [-9.342, -3.067, 11.716], [-3.047, -0.052, 11.711], [-3.097, -3.116, 11.739], [-6.302, -3.121, 13.062], [0.091, -0.001, 13.062], [-6.185, 0.015, 13.174], [-9.481, -1.548, 12.931], [-3.079, 1.538, 12.832], [-3.167, -1.578, 12.932], [-5.064, -4.663, 12.869], [-4.982, 1.572, 12.863], [-5.082, -1.558, 12.89], [-7.521, -1.49, 13.407], [-7.495, -4.689, 13.038], [-7.489, 1.549, 13.332], [-9.355, -3.199, 14.176], [-3.267, 0.033, 14.126], [-9.939, 0.001, 14.247], [-5.321, -2.835, 15.584], [-7.863, -3.398, 15.706], [-8.502, -5.914, 15.81], [-9.752, -1.55, 15.798], [-10.39, -3.979, 15.809], [-11.055, -6.438, 15.609], [-12.3, -2.201, 15.724], [-13.002, -4.585, 15.232], [-7.161, -0.951, 15.511], [-15.432, -5.25, 15.802], [-5.762, -1.346, 17.742], [-8.265, -1.967, 17.841], [-8.904, -4.448, 17.855], [-10.177, -0.092, 17.863], [-10.831, -2.586, 17.847], [-11.471, -5.091, 17.833], [-6.379, -3.806, 17.818], [-13.312, -3.212, 17.848], [-13.933, -5.694, 17.778], [-9.546, -6.927, 17.874], [-5.314, -2.788, 19.995], [-7.841, -3.408, 19.995], [-8.472, -5.891, 19.995], [-9.736, -1.546, 19.995], [-10.368, -4.029, 19.995], [-10.999, -6.512, 19.995], [-12.263, -2.167, 19.995], [-12.894, -4.65, 19.995], [-7.209, -0.925, 19.995], [-15.421, -5.271, 19.995], [-5.735, -1.339, 22.123], [-8.262, -1.96, 22.123], [-8.894, -4.443, 22.123], [-10.157, -0.098, 22.123], [-10.789, -2.581, 22.123], [-11.42, -5.064, 22.123], [-6.367, -3.822, 22.123], [-13.316, -3.202, 22.123], [-13.947, -5.684, 22.123], [-9.525, -6.926, 22.123]]}, "notes_on_the_results": {"known_limit": "The work to part is the strained film's, while the metal's surface energy is the unstrained one. The contact angle, the cap on the work of adhesion and any interface energy therefore mix the two, and may be biased where the strain changes the film's area by over 5%, as it does in this cell. The size of that bias wasn't calculated. There is no Hubbard U, and no spin unless the metal is a magnet, so the oxide's metal ions at the cut face may be poorly described. "}, "run_times": ["search of a film's placings with PET-MAD (94 atoms): 71 s on 16 vCPUs (AMD EPYC).", "r²SCAN+rVV10 relaxation of a slab, 5 runs (40 to 94 atoms): 22 to 206 s each on 16 vCPUs (AMD EPYC)."]}